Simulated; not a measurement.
{"fragment": "W(CH2)", "formula": "WCH2", "face": "tetragonal WSi₂(112)", "about": "Part of a network of reactions for the thermal atomic layer deposition of WSi2 on itself. The slab was cut from the crystal at rev-vdW-DF2's lattice (a = 3.226, c = 7.858 Å), and is 8.4 Å thick, with its lowest 57% of atoms held and Si outermost. In rev-vdW-DF2 it had the lowest surface energy of 19 endings of 9 low-index faces that aren't polar, each in its smallest cell, at chemical potentials midway between those of the film's equilibria with its two neighbouring solids. In rev-vdW-DF2's tests of this slab with Cl, CO and an adatom, a finer k-mesh than the energies' moved an energy of adsorption by up to 0.005 eV (0.3%), a wider cell (where the site was the same) by 0.04 eV (2.4%), and more held layers by 0.09 eV (5.5%), where the percentages are of those energies' mean size. Its outer atoms shift off their symmetric places, in patterns that lie within 0.02 eV a cell of one another. The film is taken to be this form of the crystal, though it may grow in another, or be amorphous.", "method": "Plane-wave PAW DFT. rev-vdW-DF2 made the structures and vibrations, from starts that learned potentials proposed, and r²SCAN+rVV10, optB88-vdW and RPBE are single points on those structures. optB88-vdW is close kin to rev-vdW-DF2, so their agreement shows little, and RPBE has no dispersion, so it binds large fragments too weakly. A star marks what is adsorbed. Each fragment is alone in its cell on a clean face, where a film that grows is crowded and rough. Energies are electronic, with no zero-point energy unless they say so. The slab is W24Si60, with its lowest 48 atoms held, in a cell of 1.24 nm² by 25 Å, with a dipole correction. Its k-mesh is 2×2 shifted for structures and 3×3 for energies, which are extrapolated from a Gaussian smearing of 0.2 eV. Each energy had a search for lower electronic states. rev-vdW-DF2's also tested for a magnet, and the other methods have spin only where it found one. Free molecules and solids were relaxed in rev-vdW-DF2 too, in cells and meshes of their own, and each method has one cutoff for them and the slab. Atoms count as bonded within 1.22 times the sum of their covalent radii plus 0.1 Å, and hollows of different stacking aren't told apart. Wavenumbers are with the slab held still, so by the reduced mass the stretch of a bond to one of its atoms is too low, by up to about half where that atom is much the lighter.", "search": "The learned potential PET-MAD relaxed 40 starts, which were made by docking it at random sites. It then tried 16 changes to the lowest. Another learned potential relaxed 96 more starts. DFT relaxed 2 of the proposed structures.", "known_errors": ["Against 9 binding energies of H, O and small molecules on Ru, Rh and Ir, derived from measurements, the mean absolute error was 0.33 eV (29% of the mean size) in rev-vdW-DF2, 0.49 (43%) in r²SCAN+rVV10, 0.33 (29%) in optB88-vdW and 0.29 (25%) in RPBE. In rev-vdW-DF2, all of them were too strong. RPBE's error is mostly that of NH₃ and two alkanes, which it binds too weakly or not at all. In rev-vdW-DF2, 7 differences between them of over 0.2 eV (0.61 on average) were 25% off, and 100% had the right sign. So rev-vdW-DF2 missed our pass mark (0.2 eV and 25%, with differences under 50% off and 85% right in sign). Trends between faces are barely tested. No measured case had a halogen, a precursor or a large ligand, or was on Mo or a compound.", "In all 26 whole reactions that were checked against tabulated enthalpies (of metal halides, carbonyls and RuO₄), all four methods put the way from the gaseous precursor to the film too far uphill, by a mean 1.6 to 1.9 eV a molecule (47% to 57% of the mean size). Their spread doesn't show this error, and how it's shared among the steps is unknown.", "A random 75 early fragments were searched again, about three times as hard and from another seed. In rev-vdW-DF2 that found a state over 0.1 eV lower (3% of a mean formation energy) in 6 of them, by at most 0.8 eV. The larger ones among them had had about 50 to 65 starts on PET-MAD, where later ones have 112."], "formation_energy_eV": {"reaction": "W(solid) + CH4(g) → W(CH2)* + H2(g)", "rev-vdW-DF2": 1.55, "r²SCAN+rVV10": 1.56, "optB88-vdW": 1.55, "RPBE": 1.7, "range": "0.15 eV, 9% of their mean size (0.01 eV without RPBE)", "signs": "agree"}, "in_rev-vdW-DF2": {"bonded": "W to 5 Si and 2 W; C to 1 Si", "bonds_to_the_slab_Å": {"W1–Si(s)": [2.5, 2.5, 2.51, 2.52, 2.57], "W1–W(s)": [3.07, 3.32], "C2–Si(s)": [1.9]}, "own_bonds_Å": {"W1–C2": 2.14, "C2–H3": 1.1, "C2–H4": 1.1}, "bader_charge_e": -0.65, "bader_charges_e": {"W1": 0.36, "C2": -1.08, "H3": 0.03, "H4": 0.03}, "work_function_eV": {"clean": 4.63, "with_it": 4.42}, "d_band_centre_of_the_bonded_atoms_when_clean_eV": -0.31, "largest_move_of_a_slab_atom_Å": 0.23, "poses_and_their_eV_above_it_on_the_structures_mesh": [["W to 5 Si and 2 W; C to 1 Si", 0.0], ["W to 5 Si and 2 W", 0.3]], "structure_Å": "W1 0.00 0.00 0.67; C2 0.58 -1.65 1.89; H3 -0.21 -2.20 2.43; H4 1.49 -1.54 2.50; Si(s) -0.08 0.14 -1.83; W(s) 2.36 -0.64 -1.19; W(s) -0.86 2.60 -1.20; Si(s) 1.49 1.74 -0.37; Si(s) -1.62 -1.52 -0.53; Si(s) 0.89 -2.35 0.15; Si(s) -2.27 0.86 0.05"}, "run_times": ["a search for a fragment's poses with the learned potential PET-MAD (88 atoms): 203 s on 16 vCPUs (AMD EPYC).", "relaxations with a learned potential, and not DFT (88 atoms): 30 s on one shared H100.", "rev-vdW-DF2 relaxation of a slab, 3 runs (84 to 88 atoms): 26 to 158 s each on 16 vCPUs (AMD EPYC).", "rev-vdW-DF2 single point on a slab, with a search for lower electronic states, 3 runs (84 to 88 atoms): 16 to 241 s each on 16 vCPUs (AMD EPYC).", "r²SCAN+rVV10 single point on a slab, with a search for lower electronic states, 2 runs (84 to 88 atoms): 82 to 125 s each on 16 vCPUs (AMD EPYC).", "optB88-vdW single point on a slab, with a search for lower electronic states, 2 runs (84 to 88 atoms): 29 to 42 s each on 16 vCPUs (AMD EPYC).", "RPBE single point on a slab, with a search for lower electronic states, 2 runs (84 to 88 atoms): 19 to 39 s each on 16 vCPUs (AMD EPYC).", "rev-vdW-DF2 force constants of an adsorbate by finite differences in the DFT code (88 atoms): 326 s on 16 vCPUs (AMD EPYC)."]}